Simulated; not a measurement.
{"formula": "C4H12AlF5N10", "space_group": "Fdd2", "property": "relaxed structure and formation energy", "method": {"name": "r²SCAN+rVV10", "program": "dft", "known_error": "On molecular and organic crystals with hydrogen in our tests, none with a Hubbard U, it put 14 formation energies 0.1 eV per atom below their measured enthalpies, and made volumes 5% too small, on average. Its competing phases and elements may have used one too. Put on one zero, their energies agreed within 0.13 meV per atom in nine of ten, but about one magnetic run in fifty ended in another state."}, "notes": ["The hull is built from a list of measured and predicted phases of these elements, in the same method. Most of those were relaxed by a learned potential and then loosely by DFT, which in a few left the potential's cell as it was.", "The formation energy leaves out zero-point energy, which matters with so much hydrogen, and in our tests those of compounds rich in N–H bonds lay 0.06 to 0.19 eV per atom below their measured enthalpies.", "An organic compound can lie far above the hull and still keep, since its bonds change only over high barriers.", "The groups are judged by their atoms' distances, and leave out bonds to metals.", "A label such as C1 counts that element's sites, in the structure's order.", "The formation energy is relative to fcc Al, graphite, N₂ molecules, H₂ molecules and F₂ molecules.", "Our list of phases has no other structure of this formula, so none was compared.", "The gap in r²SCAN+rVV10 is typically 20 to 30% too narrow, by our tests."], "values": {"formation_energy_eV_per_atom": -0.858, "energy_above_hull_meV_per_atom": 85, "cohesive_energy_eV_per_atom": 4.45, "band_gap_eV": 4.73, "gap_is_direct": false, "least_direct_gap_eV": 4.86, "density_g_per_cm3": 1.94, "volume_Å3_per_atom": 8.62, "magnetic_order": "none", "covalent_groups_of_non_metals_per_formula_unit": {"C2H6N5": 2}, "dimensions_of_bonding": 1, "is_polar": true, "nearest_neighbours_Å": {"N–H": 1.02, "C–N": 1.31, "H–F": 1.61, "Al–F": 1.79}, "neighbours": {"Al": "6 F (2 at 1.79, 2 at 1.80 and 2 at 1.82 Å) [AlF₆ octahedron]", "C1 and C2": "3 N at 1.31 to 1.37 Å", "N1": "1 C at 1.31 Å and 1 N at 1.39 Å (C–N–N 104°)", "N2": "1 H at 1.03 Å, 1 C at 1.33 Å and 1 N at 1.39 Å (C–N–N 111°)", "N3 and N5": "2 H at 1.02 Å (112 to 117° apart) and 1 C at 1.32 to 1.36 Å", "N4": "1 H at 1.04 Å and 2 C at 1.36 and 1.37 Å (C–N–C 107°)", "H1, H5 and H6": "1 N at 1.02 to 1.04 Å, facing 1 F at 1.61 to 1.75 Å (N–H···F 156 to 163°)", "H2": "1 N at 1.02 Å, facing 1 N at 2.28 Å (N–H···N 166°)", "H3": "1 N at 1.02 Å, facing 1 N at 1.93 Å (N–H···N 162°)", "H4": "1 N at 1.02 Å, facing 1 F at 1.83 Å (N–H···F 163°)", "F1": "2 Al at 1.82 Å (180° apart)", "F2": "2 H at 1.61 and 1.66 Å (bonded to other atoms) and 1 Al at 1.80 Å", "F3": "1 H at 1.75 Å (bonded to another atom) and 1 Al at 1.79 Å"}, "shortest_distances_of_other_pairs_Å": {"Al–Al": 3.64}, "lowest_mixture_of_other_formulas": [{"formula": "NH4Al(NH3)F4", "space_group": "P-1", "share_of_atoms": 0.438, "formation_energy_eV_per_atom": -1.681, "structure_is_by_analogy": true}, {"formula": "N2", "space_group": "P4_2/mnm", "share_of_atoms": 0.188, "formation_energy_eV_per_atom": -0.047, "structure_is_from": "the Materials Project"}, {"formula": "NH4F", "space_group": "P-43m", "share_of_atoms": 0.188, "formation_energy_eV_per_atom": -0.962, "structure_is_from": "our own calculations"}, {"formula": "C", "share_of_atoms": 0.109}, {"formula": "C3H6N6", "space_group": "P2_1/c", "share_of_atoms": 0.078, "formation_energy_eV_per_atom": -0.23}], "energy_above_that_mixture_meV_per_atom": 85}, "measured": ["Measured at 293 K: a = 20.727 Å, b = 29.749 Å and c = 3.631 Å (Cadiau et al., Crystal Growth & Design, 2010; COD 4506124). The relaxed volume is 1.5% smaller. In the measured cell, the relaxed fractional coordinates put every atom but H within 0.09 Å of its measured place, and every H within 0.54 Å. A measured place of H is often rough, above all where it was found with X-rays, which hardly see H and put it too near the atom that it is bonded to.", "Measured: volume 8.75 Å³/atom (293 K, diffraction)."], "structure": {"cell": {"a": 20.554, "b": 29.51, "c": 3.637}, "sites": [["Al", "8a", 0, 0, -0.0203], ["C", "16b", 0.0628, 0.1878, 0.7825], ["C", "16b", 0.0971, 0.1246, 0.5306], ["N", "16b", 0.0151, 0.1589, 0.8264], ["N", "16b", 0.0369, 0.1196, 0.6592], ["N", "16b", 0.0611, 0.2323, 0.8793], ["N", "16b", 0.1145, 0.168, 0.6044], ["N", "16b", 0.1174, 0.3436, 0.6128], ["H", "16b", 0.0133, 0.0901, 0.7254], ["H", "16b", 0.0252, 0.2388, 1.0636], ["H", "16b", 0.0701, 0.3489, 0.5383], ["H", "16b", 0.1045, 0.2465, 0.9572], ["H", "16b", 0.0943, 0.4332, 0.746], ["H", "16b", 0.1109, 0.0647, 0.267], ["F", "8a", 0, 0, 0.479], ["F", "16b", 0.0335, 0.4436, 0.4784], ["F", "16b", 0.0806, 0.0226, 0.9764]], "relaxed_in": "r²SCAN+rVV10", "before_relaxation": {"source": "a measured one from the Crystallography Open Database", "space_group": "Fdd2", "cell": {"a": 20.727, "b": 29.749, "c": 3.631}, "sites": [["Al", "8a", 0, 0, 0], ["C", "16b", 0.0641, 0.1866, 0.7727], ["C", "16b", 0.0983, 0.1237, 0.5315], ["N", "16b", 0.0169, 0.1584, 0.8255], ["N", "16b", 0.0394, 0.1185, 0.6668], ["N", "16b", 0.0627, 0.2308, 0.8668], ["N", "16b", 0.1154, 0.1667, 0.5958], ["N", "16b", 0.1167, 0.3426, 0.6159], ["H", "16b", 0.0178, 0.0939, 0.6581], ["H", "16b", 0.0289, 0.242, 0.969], ["H", "16b", 0.0787, 0.3491, 0.5365], ["H", "16b", 0.0956, 0.2476, 0.824], ["H", "16b", 0.0986, 0.4292, 0.7877], ["H", "16b", 0.1181, 0.066, 0.3374], ["F", "8a", 0, 0, 0.5015], ["F", "16b", 0.0312, 0.4438, 0.4958], ["F", "16b", 0.0798, 0.0209, 0.9954]]}}, "notes_on_the_results": {"notes": ["DFT reaches this structure both by itself and after a learned potential has taken the relaxation's first steps. No distortion of lower symmetry was looked for, except any that an order of spins or orbitals brings, so the crystal may be unstable against one.", "Through its 6 F, Al shares corners with 2 Al (Al–F–Al 180°). Through its 3 N, each C shares a corner with 1 C (C–N–C 107°).", "The strongest bonds, judged by their lengths, form chains and separate C₂H₆N₅ groups, and the shortest contact between those is H–F at 1.61 Å. Between atoms other than H it is N–F at 2.61 Å.", "The NH₄F in the mixture lies 11 meV per atom below a measured form, which is in space group P6_3mc (COD 2107259).", "The relaxed crystal is itself among the listed phases, and the Materials Project or the COD lists a sample in its space group.", "No moments survive from a start with parallel spins.", "The band gap is indirect, from the zone-boundary point k = (0.5, 0.5, 0.5) to Γ. The least direct gap lies at the zone-boundary point k = (0.5, 0.5, 0.5). Here k is in the reciprocal axes of the conventional cell."]}, "run_times": {"relaxation_and_ground_state": ["The learned potential PET-MAD, first guess at the structure, which DFT may not use (64 atoms): 19 s on 4 vCPUs (Intel Xeon).", "r²SCAN+rVV10 single point, 2 runs (64 atoms, spin-polarised): 28 s (24 k-points) and 49 s (40 k-points) on 16 vCPUs (AMD EPYC).", "r²SCAN+rVV10 relaxation, 4 runs (64 atoms): from 34 s (12 k-points, 8 steps) to 1.8 min (24 k-points, 13 steps) on 16 vCPUs (AMD EPYC), summing to 3.6 min.", "r²SCAN+rVV10 single point with band energies, 2 runs (64 atoms, 40 k-points): 26 s (bands at 14 k-points) and 34 s (bands at 31 k-points) on 16 vCPUs (AMD EPYC).", "Together these used 95 vCPU-minutes."]}}